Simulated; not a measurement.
{"formula": "K3ErSb2O6", "space_group": "P-3m1", "property": "Bader charges", "method": {"name": "r²SCAN, with Bader's analysis of the density", "program": "our DFT code", "known_error": "In our tests on ten compounds of lanthanides with 4f in the core, our DFT code's charge on the lanthanide was 0.03 to 0.08 e higher than VASP's, and no other element's differed by more."}, "notes": ["A Bader charge is not an oxidation state: in a salt it's usually smaller, and in an alloy it also counts how the atoms share the space.", "Our own script averages the atoms' charges, and gives any maximum of the density on a bond between two like atoms of a non-metal or metalloid to those atoms.", "The values leave out spin–orbit coupling.", "The remaining notes are on the crystal's structure and ground state.", "Er is calculated as trivalent, with its 4f electrons held in the core, so their moment and levels are left out. Its PAW file is pslibrary's, regenerated with an added f projector that was set by agreement with VASP.", "The gap in r²SCAN is usually too narrow, but the 4f levels that are left out, above all Pr's and Tb's, can really lie inside a wide gap, and make the real one narrower still.", "The ground state's values with spin–orbit coupling are our DFT code's without it, plus the changes that VASP finds in r²SCAN, since our DFT code can't add it with our PAW files that hold 4f electrons in the core."], "structure": {"cell": {"a": 6.013, "c": 7.076}, "sites": [["K", "1a", 0, 0, 0], ["K", "2d", "1/3", "2/3", 0.3541], ["Er", "1b", 0, 0, 0.5], ["Sb", "2d", "1/3", "2/3", 0.8217], ["O", "6i", 0.1717, 0.8283, 0.6881]], "relaxed_in": "r²SCAN", "starting_structure": "a calculated one from the Alexandria database"}, "values": {"mean_charges_e": {"K": 0.83, "Er": 2.24, "Sb": 1.73, "O": -1.37}, "mean_basin_volumes_Å3": {"K": 19.2, "Er": 12.6, "Sb": 26.1, "O": 16.5}}, "ground_state": {"method": "r²SCAN", "program": "our DFT code", "energy_above_hull_meV_per_atom": 0, "magnetic_order_without_4f_moments": "none"}, "run_times": {"this_property": ["Our DFT code, r²SCAN single point with Bader charges (12 atoms, 180 k-points): 22 s on 4 vCPUs (Intel Xeon)."]}}